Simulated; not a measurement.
{"formula": "Ba3Pd6Al2", "space_group": "Im-3m", "property": "electric field gradients and quadrupole couplings", "method": {"name": "r²SCAN", "program": "our DFT code", "known_error": "In our tests on 74 crystals, 83 quadrupole couplings of various elements lay typically 10% from the measured ones, and within 25% four times in five, though small ones can be far off."}, "notes": ["The gradients are for atoms at rest. Vzz is the tensor's principal value of largest size. A coupling is the size of eQVzz/h, for the isotope's tabulated quadrupole moment Q (Stone, IAEA, INDC(NDS)-0833, 2021).", "The gradient at Pd is what is left of large parts that cancel. In our repeats of gradients over 0.3 × 10²¹ V/m² that passed our other checks, our DFT code's and VASP's sizes differed by over a quarter at 3 of 36 sites of Pd and 12 of 55 of Pt."], "caution": "Some of these results are doubtful; see the notes after them.", "structure": {"cell": {"a": 9.972}, "sites": [["Ba", "12e", 0.3015, 0, 0], ["Pd", "24h", 0, 0.3183, 0.3183], ["Al", "8c", 0.25, 0.25, 0.25]], "relaxed_in": "r²SCAN", "starting_structure": "a guess, made by putting other elements into a known structure and scaling its cell"}, "values": {"sites": {"Ba": {"Vzz_1e21_V_per_m2": 16.1, "asymmetry": 0.0, "isotope": "137Ba", "quadrupole_coupling_size_MHz": 92.2, "highest_NQR_line_MHz": 46.1}, "Pd": {"Vzz_1e21_V_per_m2": 12.2, "asymmetry": 0.29, "isotope": "105Pd", "quadrupole_coupling_size_MHz": 195, "highest_NQR_line_MHz": 57.7}, "Al": {"Vzz_1e21_V_per_m2": 4.01, "asymmetry": 0.0, "Vzz_axis": "along ⟨111⟩", "isotope": "27Al", "quadrupole_coupling_size_MHz": 14.2, "highest_NQR_line_MHz": 4.26}}}, "ground_state": {"method": "r²SCAN", "program": "our DFT code", "energy_above_hull_meV_per_atom": 123, "magnetic_order": "none"}, "notes_on_the_results": {"notes": ["Among the atoms of Al, Vzz lies along 4 different directions.", "By Löwdin's projections, Al's p orbital along the axis of Vzz holds 0.51 electrons, and the two across it 0.75 each on average. These counts move charge from anions to cations, so they compare only between sites with like neighbours, and to about 0.03 electron. In our tests such counts followed large changes of a gradient, but not always those of about 10%.", "At Ba and Pd, a coarser mesh of k-points may change the gradient by up to a quarter, or by 0.04 × 10²¹ V/m² where it is small."]}, "run_times": {"this_property": ["Our DFT code, r²SCAN single point with electric field gradients (22 atoms, 8×8×8 k-mesh): 20 s on 16 vCPUs (Intel Xeon).", "Our DFT code, r²SCAN single point with electric field gradients (22 atoms, 6×6×6 k-mesh): 34 s on 4 vCPUs (Intel Xeon).", "Our DFT code, r²SCAN single point (22 atoms, 6×6×6 k-mesh): 50 s on 4 vCPUs (Intel Xeon).", "Together these used 11 vCPU-minutes."]}}